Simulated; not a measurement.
{"formula": "In4I4Br", "space_group": "C2/m", "property": "relaxed structure and formation energy", "method": {"name": "r²SCAN+rVV10", "program": "our DFT code"}, "notes": ["The values with spin–orbit coupling rest on a further run, with no atom moved. All the others leave it out. In our tests on six compounds, our DFT code and VASP differed by 0.01 eV per atom on average in the coupling's effect on the formation energy.", "The hull is built from a list of measured and predicted phases of these elements, in the same method. Most of those were relaxed by a learned potential and then loosely by DFT, which in a few left the potential's cell as it was.", "The states at the Fermi level are averaged over about 0.1 eV.", "A label such as In1 counts that element's sites, in the structure's order.", "The formation energy is relative to fcc In, solid I₂ and solid Br₂.", "Our list of phases has no other structure of this formula, so none was compared."], "values": {"formation_energy_eV_per_atom": -0.494, "energy_above_hull_meV_per_atom": 108, "cohesive_energy_eV_per_atom": 2.48, "band_gap_eV": 0.0, "states_at_fermi_level_per_eV_per_atom": 0.48, "unenhanced_sommerfeld_coefficient_mJ_per_K2_per_mol_of_atoms": 1.12, "density_g_per_cm3": 5.0, "volume_Å3_per_atom": 38.64, "magnetic_order": "none", "formation_energy_with_spin_orbit_eV_per_atom": -0.482, "band_gap_with_spin_orbit_eV": 0.0, "states_at_fermi_level_with_spin_orbit_per_eV_per_atom": 0.49, "dimensions_of_bonding": 3, "is_polar": false, "nearest_neighbours_Å": {"In–I": 3.17, "In–Br": 3.2}, "neighbours": {"In1": "5 I (1 at 3.17, 2 at 3.31 and 2 at 3.33 Å) and 1 Br at 3.34 Å [InI₅Br octahedron]", "In2": "2 Br at 3.20 Å and 4 I (1 at 3.23, 2 at 3.24 and 1 at 3.42 Å) [InBr₂I₄ octahedron, angles 86 to 96°]", "I1": "5 In (2 at 3.24, 2 at 3.33 and 1 at 3.42 Å)", "I2": "4 In (1 at 3.17, 1 at 3.23 and 2 at 3.31 Å)", "Br": "6 In (4 at 3.20 and 2 at 3.34 Å)"}, "lowest_mixture_of_other_formulas": [{"formula": "InI", "space_group": "Cmcm", "share_of_atoms": 0.667, "formation_energy_eV_per_atom": -0.522, "structure_is_from": "the Materials Project"}, {"formula": "In2I3", "space_group": "P2_12_12_1", "share_of_atoms": 0.185, "formation_energy_eV_per_atom": -0.566, "structure_is_by_analogy": true}, {"formula": "InBr3", "space_group": "C2/m", "share_of_atoms": 0.148, "formation_energy_eV_per_atom": -1.007, "structure_is_from": "the Materials Project"}], "energy_above_that_mixture_meV_per_atom": 108}, "structure": {"cell": {"a": 15.011, "b": 4.621, "c": 11.454, "beta": 118.89}, "sites": [["In", "4i", 0.2026, 0, 0.3045], ["In", "4i", 0.4135, 0, 0.1109], ["I", "4i", 0.1979, 0, 0.8076], ["I", "4i", 0.3992, 0, 0.5885], ["Br", "2a", 0, 0, 0]], "relaxed_in": "r²SCAN+rVV10", "before_relaxation": {"source": "a calculated one from the Alexandria database", "space_group": "C2/m", "cell": {"a": 15.633, "b": 4.75, "c": 11.731, "beta": 119.4}, "sites": [["In", "4i", 0.2157, 0, 0.3075], ["In", "4i", 0.4132, 0, 0.1053], ["I", "4i", 0.1931, 0, 0.8102], ["I", "4i", 0.3942, 0, 0.6058], ["Br", "2a", 0, 0, 0]]}}, "notes_on_the_results": {"notes": ["DFT reaches this structure both by itself and after a learned potential has taken the relaxation's first steps. No distortion of lower symmetry was looked for, except any that an order of spins or orbitals brings, so the crystal may be unstable against one.", "Through its 5 I and 1 Br, In1 shares edges with 9 In, and corners with 4 In (In–I/Br–In 175 to 180°). Through its 4 I and 2 Br, In2 shares edges with 10 In, and corners with 5 In (In–I/Br–In 175 to 180°).", "No moments survive from a start with parallel spins."], "on_the_method": {"known_error": "On compounds with a large volume per atom in our tests, it missed measured formation enthalpies by 0.06 eV per atom and volumes by 1.7% on average. Its competing phases and elements may have used any of our builds. Put on one zero, their energies agreed within 0.13 meV per atom in nine of ten, but about one magnetic run in fifty ended in another state."}}, "run_times": {"relaxation_and_ground_state": ["The learned potential PET-MAD, first guess at the structure, which DFT may not use (9 atoms): 18 s on 4 vCPUs (AMD EPYC).", "Our DFT code, r²SCAN+rVV10 single point, 3 runs (9 atoms): from 20 s (81 k-points, light settings) to 27 s (30 k-points, spin-polarised) on 4 vCPUs (Intel Xeon), summing to 73 s.", "Our DFT code, r²SCAN+rVV10 single point (9 atoms, 81 k-points, spin-polarised, light settings): 9 s on 16 vCPUs (Intel Xeon).", "Our DFT code, r²SCAN+rVV10 relaxation, 6 runs (9 atoms): from 11 s (108 k-points, 2 steps) to 84 s (108 k-points, 10 steps) on 16 vCPUs (Intel Xeon), summing to 3.5 min.", "Our DFT code, r²SCAN+rVV10 single point with band energies (9 atoms, 144 k-points, bands at 218 k-points): 23 s on 16 vCPUs (Intel Xeon).", "Our DFT code, r²SCAN+rVV10 single point with density of states (9 atoms, 81 k-points, 648-point k-mesh for the density of states): 13 s on 16 vCPUs (Intel Xeon).", "Our DFT code, r²SCAN+rVV10+SOC single point with density of states (9 atoms, 81 k-points, 648-point k-mesh for the density of states): 29 s on 16 vCPUs (AMD EPYC).", "Together these used 82 vCPU-minutes."]}}